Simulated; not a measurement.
{"formula": "K3Cr2Cl9", "space_group": "P6_3/m", "property": "orbital make-up of the electronic states", "method": {"name": "r²SCAN+U+rVV10 (U = 1 eV on Cr), with Löwdin's projections of the states", "program": "our DFT code", "known_error": "In our tests on eleven compounds of Cr to Ni, VASP's U, which acts on other orbitals than our DFT code's, gave the d states 1 to 9 points more of the valence edge, in one made the lowest empty state another band's, and moved the d states' centre up by up to 0.4 eV and the anion's p down by up to 0.6 in the five where those were compared, while another choice of orbitals often changes a share by 10 to 60% of itself."}, "notes": ["Our DFT code projects the states on free atoms' orbitals, made orthogonal by Löwdin's method, and our own script averages over energy, so counts and shares are approximate.", "A shell's centre is the mean energy of the middle 80% of its filled states, over all its element's atoms, and its marks are the means around their 10% and 90% points. Its count includes its share of the bonds, so a formally empty shell has one too.", "Energies are from the valence-band top, and states are counted down to −17 eV. A shell may have gaps between its marks, so its centre is a mean and needn't be a level. Weight in a distant band can pull a mark far out, and the centre too.", "The U lowers the filled states of the shell that it acts on and raises the empty ones, so these figures depend on its size.", "The shares of the highest filled and the lowest empty state are means over any states that are degenerate with them. Those within 0.3 eV can differ, since a flatter band nearby can outweigh that state.", "The rest of the states lies in shells that aren't named, such as most elements' outer s, or in no orbital, as between the atoms. Most metals' empty p shells aren't projected on, so their neighbours' counts and shares take in part of that weight.", "The remaining notes are on the crystal's structure and ground state.", "In our tests on five chlorides and bromides, the gap in r²SCAN with a U was up to 1.5 eV too narrow.", "r²SCAN+U+rVV10 can choose the wrong magnetic order, or give one to a crystal that really has none."], "values": {"filled_shells": {"K 3p": {"electrons_per_atom": 6.0, "centre_eV": -11.71, "lower_mark_eV": -11.8, "upper_mark_eV": -11.6}, "Cr 3d": {"electrons_per_atom": 4.5, "centre_eV": -2.0, "lower_mark_eV": -4.9, "upper_mark_eV": -0.2}, "Cl 3p": {"electrons_per_atom": 5.5, "centre_eV": -1.81, "lower_mark_eV": -3.5, "upper_mark_eV": -0.4}}, "shares_within_0.3_eV_of_the_valence_band_top_percent": {"Cl 3p": 70, "Cr 3d": 28, "the rest": 2}, "shares_within_0.3_eV_of_the_conduction_band_bottom_percent": {"Cr 3d": 61, "Cl 3p": 33, "the rest": 6}, "shares_of_the_highest_filled_state_percent": {"Cl 3p": 61, "Cr 3d": 37, "the rest": 2}, "shares_of_the_lowest_empty_state_percent": {"Cr 3d": 64, "Cl 3p": 29, "the rest": 7}}, "structure": {"cell": {"a": 6.799, "c": 17.3}, "sites": [["K", "2a", 0, 0, 0.25], ["K", "4f", "1/3", "2/3", 0.0657], ["Cr", "4f", "1/3", "2/3", 0.6604], ["Cl", "6h", 0.4977, 0.0157, 0.25], ["Cl", "12i", 0.1591, 0.3419, 0.5888]], "relaxed_in": "r²SCAN+U+rVV10 (U = 1 eV on Cr)", "starting_structure": "a guess, made by putting other elements into another crystal's structure, and relaxing or resizing it with learned potentials"}, "ground_state": {"method": "r²SCAN+U+rVV10", "program": "our DFT code", "energy_above_hull_meV_per_atom": 0, "magnetic_order": "antiferromagnetic"}, "notes_on_the_results": {"notes": ["The highest energy at which K 3p holds most of the states is −11.58 eV, and the next band begins 6.85 eV above that."]}, "run_times": {"this_property": ["Our DFT code, r²SCAN+U+rVV10 single point with density of states (56 atoms, 36 k-points, 160-point k-mesh for the density of states, spin-polarised): 8.8 min on 16 vCPUs (Intel Xeon)."]}}